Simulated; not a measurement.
{"formula": "Li3PO4", "space_group": "Pmn2_1", "property": "piezoelectric response", "method": {"name": "r²SCAN, from the Berry phases and stresses of strained cells, the Born charges and the vibrations at Γ, at 0 K", "program": "dft", "known_error": "In our tests of r²SCAN on three crystals like wurtzite, d₃₃ was 2 to 20% from the measured one, and a soft crystal's coefficients, or those whose electrons' and atoms' parts largely cancel, can be much further off."}, "notes": ["The coefficients are the independent ones of one domain, in Voigt's notation, with x along a and y in the plane of a and b. e is for a held strain, and d for a free crystal. Both change sign in the inverted crystal.", "The remaining notes are on the crystal's structure and ground state.", "The gap in r²SCAN is typically 20 to 30% too narrow, by our tests."], "values": {"largest_longitudinal_e_C_per_m2": 0.64, "largest_longitudinal_d_pC_per_N": 6.1, "largest_shear_d_pC_per_N": 8.2, "size_of_hydrostatic_d_pC_per_N": 0.2, "largest_longitudinal_g_mV_m_per_N": 108, "largest_thickness_coupling_k2_percent": 5.3, "largest_shear_thickness_coupling_k2_percent": 6.7, "largest_clamped_film_e31f_C_per_m2": 0.52, "largest_harvesting_figure_GPa": 5.1, "e_C_per_m2": {"e15": -0.22, "e24": -0.22, "e31": -0.33, "e32": -0.32, "e33": 0.64}, "d_pC_per_N": {"d15": -4.2, "d24": -5.3, "d31": -3.3, "d32": -2.6, "d33": 6.1}, "elastic_constants_GPa": {"C11": 134, "C12": 57.5, "C13": 44.3, "C22": 139, "C23": 37.0, "C33": 145, "C44": 40.4, "C55": 51.2, "C66": 45.5}}, "structure": {"cell": {"a": 6.086, "b": 5.213, "c": 4.83}, "sites": [["Li", "2a", 0, 0.1581, 0], ["Li", "4b", 0.2473, 0.3272, 0.5009], ["P", "2a", 0, 0.8254, 0.509], ["O", "2a", 0, 0.1065, 0.4072], ["O", "2a", 0, 0.8198, 0.8285], ["O", "4b", 0.2082, 0.6865, 0.4026]], "relaxed_in": "r²SCAN", "starting_structure": "a measured one from the Crystallography Open Database"}, "ground_state": {"method": "r²SCAN", "program": "dft", "energy_above_hull_meV_per_atom": 0, "magnetic_order": "none"}, "notes_on_the_results": {"notes": ["The longitudinal e is largest in size along c, at +0.64 C/m². Of that, −0.31 comes from the electrons with the atoms held, and +0.95 from the atoms' shifts, to which the vibration at 1015 cm⁻¹ (58% O and 42% P, by kinetic energy) gives +0.57.", "A plate's most nearly longitudinal thickness vibration has a coupling k² of up to 5.3%, with the plate's normal along c. Along it, the static permittivity with the cell held is 5.7, and the stiffness against stretching is 145 GPa. A shear thickness vibration's k² is up to 6.7%, with the normal along (x, y, z) = (0.55, 0.00, 0.83). Its motion is along (x, y, z) = (0.85, 0.00, −0.53), with an e of 0.41 C/m² in size and a stiffness at zero field of 48.2 GPa. The static permittivity along that normal is 5.6.", "In a film that its substrate holds in the plane, the transverse coefficient e₃₁,f, which is the charge on its faces for a stretch in the plane, is up to 0.52 C/m² in size, with the film's normal along c. With that normal, e₃₁,f is −0.52 C/m² for a stretch along (x, y, z) = (1.00, 0.00, 0.00), against −0.49 for one across that. Of the −0.52, +0.26 comes from the electrons with the atoms held, and −0.78 from the atoms' shifts, to which the vibration at 1015 cm⁻¹ (58% O and 42% P, by kinetic energy) gives −0.59. The harvesting figure e₃₁,f²/ε is up to 5.1 GPa, with the normal along c, where the film's relative permittivity is 6.0.", "In size, the largest longitudinal d is 6.1 pC/N, along c. The largest voltage coefficient g of a plate with electrodes on its faces, which is d over the free crystal's permittivity, both along its normal, is 108 mV m/N, along c. The largest shear coefficient of any cut is 8.2 pC/N in size, with the field along (x, y, z) = (0.53, 0.00, 0.85), and the shear in a plane that contains the field. The hydrostatic coefficient, which is the polarisation that an equal pressure on all sides gives, is 0.2 pC/N in size. For a field along the polar axis, in whichever sense gives the larger result, the least of the three principal strain coefficients is −3.3 pC/N."]}, "run_times": {"this_property": ["r²SCAN DFPT Γ-point phonons, permittivity and Born charges with their ground state (16 atoms, 72 k-points, further k-points of its own for the field's response): 23 s on 16 vCPUs (AMD EPYC).", "r²SCAN single point with Berry-phase polarisation, 7 runs (16 atoms, 100 k-points): 9 to 12 s each on 4 vCPUs (AMD EPYC), summing to 75 s.", "Together these used 11 vCPU-minutes."]}}